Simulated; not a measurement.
{"reaction": "MoO2(tBu-amd)2 + H2 → MoO2H(tBu-amd) + HtBu-amd", "what": "Exchange of tBu-amd in bis(N,N'-di-tert-butylacetamidinato)dioxomolybdenum with H2, in the gas", "ligands": {"tBu-amd": "N,N'-di-tert-butylacetamidinato"}, "about": "Each species is calculated as one uncharged molecule in vacuum, in its lowest form found, whatever its form in a real solid, liquid or vapour. Molecules are chosen to fill series, and some have never been made.", "series": ["Exchange of X in MoO2X2 with H2, in the gas"], "method": {"program": "The DFT code, in Gaussian basis sets, with all electrons and scalar relativity (X2C).", "structures": "Shapes, conformers and spins were searched with the learned potential OrbMol-v2. The lowest few of each spin were then relaxed in PBE0-D3(BJ), which also gave the harmonic vibrations. That used x2c-TZVPPall on C and H, and the energies' basis on other atoms.", "energies": "Single points on those structures, each with a search for lower electronic states, in x2c-TZVPPall (quadruple zeta from K on) with added diffuse functions, and with no counterpoise correction. Open shells are unrestricted, and so is a singlet where that lowers it. Each species has the spin that is lowest in ωB97M-V, which is the main method. ωB97M(2) is a double hybrid.", "thermal_terms": "An ideal gas at 1 bar, of rigid rotors with PBE0-D3(BJ)'s unscaled harmonic vibrations. The entropy of modes under about 100 cm⁻¹ is damped by Grimme's formula. Only one conformer counts, so entropies and free energies of floppy molecules are rough. All the methods share these terms, and the spin–orbit shift.", "charges_and_bond_orders": "Intrinsic charges and spin populations come from the DFT code's own form of intrinsic atomic orbitals, and bond orders are Wiberg–Mayer indices in similar orbitals.", "spin_orbit_coupling": "Its shift is that of self-consistent two-component PBE0, in a triple-zeta basis with spin–orbit core potentials on heavy atoms. A light degenerate radical has its first-order lowering instead, and a free F, Cl or Br atom has its hydride's shift plus that lowering (an atom's from the DFT code's built-in PBE atom)."}, "check_against_measurements": "This reaction counts as unchecked, as the check had too few cases like it. On 30 measured exchange enthalpies (nearly all the mean, per ligand, of replacing all of a centre's halides, methyls or hydrides with HF or water), ωB97M-V is off by a mean of 5 kJ/mol (11%), and passes the marks that were set beforehand.", "check_of_the_search": "Of 139 random reactions that were searched again, with 2.5 times the effort and other random starts, 0 of 263 species and 2 of 32 saddles came out over 4 kJ/mol lower. The largest fall in a barrier was 41 kJ/mol (13%). The reaction enthalpies moved by a mean of 0.1 kJ/mol (0.04%). That leaves out 1 whose repeat hadn't ended.", "products_less_reactants": {"enthalpy_at_298_K_kJ_per_mol": {"ωB97M-V": 37.9, "PBE0-D3(BJ)": 22.5, "r²SCAN-D4": 42.8, "ωB97M(2)": 57.8}, "agreement": "The 4 values agree on its sign. They span 35 kJ/mol, or 93% of ωB97M-V's.", "its_parts_kJ_per_mol": {"ωB97M-V electronic energy": 27.4, "spin–orbit shift": -0.1, "PBE0-D3(BJ) zero-point energy": 16.4, "heating to 298 K": -5.9}, "PBE0-D3(BJ)_entropy_at_298_K_J_per_mol_K": 116, "ωB97M-V_Gibbs_energy_at_1_bar_kJ_per_mol": {"298 K": 3, "500 K": -21, "700 K": -45}, "D3(BJ)_dispersion's_part_of_PBE0's_value_kJ_per_mol": 45.9}, "barrier": {"path": "One step, in the reactant's spin, in which one molecule of the co-reactant binds to the centre, and passes a hydrogen to the leaving ligand's donor atom. No other mechanism was searched, and one may be faster.", "search": "It's the lowest found in 48 tries with the learned potential OrbMol-v2, refined in PBE0-D3(BJ). Only the potential's own saddle, which lies close by, was followed downhill to both sides.", "check_against_measurements": "This kind of step is unchecked, as the check had no such case. A check on 9 measured activation energies (of β-hydride elimination from alkyls of B, Al and Ga, and of the decay of SiH4, Si2H6 and GeH4) missed its marks, as only 5 gave a saddle in PBE0. With ωB97M-V added for such saddles, 9 of the same cases give one, and ωB97M-V is off by a mean of 10 kJ/mol (6.3%), and most on Si2H6, whose saddle lies under its products. Its changes between like molecules are 83% off, and too few are clear for a verdict.", "from_the_separate_reactants_to_the_saddle_without_tunnelling": {"enthalpy_at_298_K_kJ_per_mol": {"ωB97M-V": 154.7, "PBE0-D3(BJ)": 130.9, "r²SCAN-D4": 128.3, "ωB97M(2)": 149.2}, "agreement": "The 4 values agree on its sign. They span 26 kJ/mol, or 17% of ωB97M-V's.", "its_parts_kJ_per_mol": {"ωB97M-V electronic energy": 150.8, "spin–orbit shift": 0.0, "PBE0-D3(BJ) zero-point energy": 12.9, "heating to 298 K": -8.9}, "PBE0-D3(BJ)_entropy_at_298_K_J_per_mol_K": -131, "ωB97M-V_Gibbs_energy_at_1_bar_kJ_per_mol": {"298 K": 194, "500 K": 221, "700 K": 248}, "D3(BJ)_dispersion's_part_of_PBE0's_value_kJ_per_mol": -3.2}, "saddle_in_PBE0-D3(BJ)": {"imaginary_wavenumber_cm⁻¹": 1008, "breaking": [{"bond": "H–H", "length_Å": 0.948, "order": 0.47}, {"bond": "Mo–N", "length_Å": 2.443, "order": 0.23}], "forming": [{"bond": "N–H", "length_Å": 1.336, "order": 0.35}, {"bond": "Mo–H", "length_Å": 1.977, "order": 0.25}], "moving_hydrogen's_intrinsic_charge_e": 0.17, "centre's_intrinsic_charge_e": 1.61, "atoms_Å": "Mo 0.000 0.000 0.000; O 1.463 0.415 -0.727; O 0.338 0.019 1.666; C -2.262 -0.022 -3.285; C -1.040 -0.938 -3.253; C 0.134 -0.228 -3.924; C -1.441 -2.197 -4.031; N -0.764 -1.224 -1.840; C -0.003 -2.180 -1.371; C 0.773 -3.168 -2.190; N 0.111 -2.074 -0.034; C 0.739 -3.035 0.890; C 2.231 -2.743 1.031; C 0.063 -2.878 2.254; C 0.500 -4.489 0.469; H -2.101 0.875 -2.690; H -2.479 0.275 -4.313; H -3.134 -0.545 -2.890; H 0.375 0.690 -3.389; H 1.034 -0.843 -3.937; H -0.118 0.023 -4.957; H -1.917 -1.898 -4.966; H -2.165 -2.781 -3.459; H -0.604 -2.841 -4.290; H 1.696 -3.432 -1.684; H 1.027 -2.735 -3.151; H 0.200 -4.079 -2.363; H 2.378 -1.730 1.407; H 2.752 -2.828 0.076; H 2.689 -3.445 1.731; H 0.131 -1.855 2.613; H 0.546 -3.543 2.972; H -0.990 -3.161 2.189; H -0.541 -4.637 0.173; H 1.145 -4.831 -0.337; H 0.694 -5.133 1.328; C 1.618 3.268 0.315; C 0.185 3.532 0.770; C 0.217 3.785 2.277; C -0.329 4.757 0.009; N -0.588 2.330 0.440; C -1.814 1.974 0.859; C -2.732 2.912 1.582; N -2.079 0.728 0.557; C -3.359 0.038 0.776; C -3.156 -1.425 0.396; C -4.462 0.600 -0.122; C -3.769 0.061 2.251; H 2.043 2.421 0.852; H 1.658 3.037 -0.750; H 2.230 4.152 0.503; H -0.740 4.123 2.671; H 0.953 4.560 2.499; H 0.508 2.872 2.797; H 0.318 5.615 0.205; H -1.343 5.041 0.288; H -0.316 4.563 -1.065; H -2.508 3.944 1.338; H -2.605 2.783 2.658; H -3.772 2.719 1.345; H -4.098 -1.966 0.499; H -2.802 -1.515 -0.630; H -2.419 -1.890 1.048; H -4.158 0.542 -1.167; H -4.709 1.639 0.096; H -5.375 0.014 0.003; H -4.111 1.037 2.591; H -2.927 -0.247 2.873; H -4.587 -0.645 2.410; H -0.660 1.159 -1.460; H -0.566 1.832 -0.799"}}, "rates": {"method": "Transition-state theory for this one path, with no tunnelling or recrossing, for a free precursor molecule in 100 Pa of the co-reactant. It's capped where the step or its reverse would outrun the collisions of hard spheres 5 Å across. It's the forward rate alone, in the high-pressure limit, so a small molecule at a reactor's pressure can be far slower, and a surface far faster. The rates aren't checked against measurements, and an error of 10 kJ/mol changes one 8-fold at 300 °C. The methods share their entropies, whose error can be tenfold too, and isn't in the spread.", "200 °C": {"log10_of_the_rate_per_s": {"ωB97M-V": -14.0, "PBE0-D3(BJ)": -11.3, "r²SCAN-D4": -11.0, "ωB97M(2)": -13.3}, "spread_across_methods_in_powers_of_ten": 2.9, "in_ωB97M-V": {"set_by": "the saddle", "ΔH_kJ_per_mol": 151, "log10_of_the_prefactor_of_exp(−ΔH/RT)_per_s": 2.8}}, "300 °C": {"log10_of_the_rate_per_s": {"ωB97M-V": -10.9, "PBE0-D3(BJ)": -8.8, "r²SCAN-D4": -8.5, "ωB97M(2)": -10.4}, "spread_across_methods_in_powers_of_ten": 2.4, "in_ωB97M-V": {"set_by": "the saddle", "ΔH_kJ_per_mol": 150, "log10_of_the_prefactor_of_exp(−ΔH/RT)_per_s": 2.8}}, "400 °C": {"log10_of_the_rate_per_s": {"ωB97M-V": -8.8, "PBE0-D3(BJ)": -7.0, "r²SCAN-D4": -6.8, "ωB97M(2)": -8.4}, "spread_across_methods_in_powers_of_ten": 2.1, "in_ωB97M-V": {"set_by": "the saddle", "ΔH_kJ_per_mol": 150, "log10_of_the_prefactor_of_exp(−ΔH/RT)_per_s": 2.8}}}, "species": [{"species": "MoO2(tBu-amd)2", "name": "bis(N,N'-di-tert-butylacetamidinato)dioxomolybdenum", "formula": "C20H42MoN4O2", "spin": "singlet", "starts_relaxed": {"by the learned potential": 48, "by DFT, until clearly higher": 2}, "in_PBE0-D3(BJ)": {"bonds_to_the_centre": [{"ligand": "O", "count": 2, "distances_Å": {"Mo–O": 1.684}, "bond_order": 1.8, "relaxed_force_constant_N_per_m": 775, "ligand's_intrinsic_charge_e": -0.55}, {"ligand": "tBu-amd", "count": 2, "binds": "by 2 of its 2 possible donor atoms", "distances_Å": {"Mo–N": [2.115, 2.303]}, "sum_of_those_bonds'_orders": 0.87, "ligand's_intrinsic_charge_e": -0.3}], "angles_degrees": {"N–Mo–N": [59, 80, 97, 98, 151], "N–Mo–O": [91, 92, 96, 101, 152], "O–Mo–O": [107]}, "centre's_charge_e": {"intrinsic": 1.7, "Bader": 2.64}, "dipole_moment_D": 4.08, "highest_filled_level_eV": -5.9, "orbital_gap_eV": 4.42, "zero_point_energy_kJ_per_mol": 1599.4, "entropy_at_298_K_J_per_mol_K": 835, "strongest_harmonic_infrared_bands_[cm⁻¹,km/mol]": [[1233, 306], [1267, 176], [1441, 310], [1617, 513], [3139, 297]], "atoms_Å": "Mo 0.000 0.000 0.000; O -0.748 1.054 -1.080; O 1.662 0.195 -0.192; C 0.766 -2.160 -3.295; C -0.572 -2.005 -2.567; C -1.483 -3.215 -2.814; C -1.284 -0.804 -3.182; N -0.343 -1.753 -1.132; C 0.111 -2.649 -0.232; C 0.347 -4.096 -0.538; N 0.305 -2.086 0.928; C 0.865 -2.694 2.131; C 2.347 -3.028 1.945; C 0.770 -1.653 3.241; C 0.059 -3.911 2.595; H 1.335 -3.026 -2.955; H 0.600 -2.271 -4.368; H 1.379 -1.273 -3.131; H -1.010 -4.172 -2.610; H -2.386 -3.140 -2.208; H -1.783 -3.224 -3.863; H -1.499 -1.021 -4.229; H -0.677 0.096 -3.132; H -2.226 -0.597 -2.674; H 1.057 -4.528 0.156; H 0.726 -4.234 -1.544; H -0.591 -4.648 -0.452; H 2.881 -2.137 1.611; H 2.518 -3.814 1.210; H 2.781 -3.360 2.891; H 1.335 -0.762 2.976; H 1.169 -2.059 4.172; H -0.268 -1.359 3.402; H -0.995 -3.644 2.686; H 0.136 -4.766 1.926; H 0.413 -4.231 3.577; C 2.112 2.044 1.930; C 0.664 2.187 2.387; C 0.693 2.141 3.921; C 0.160 3.541 1.882; N -0.140 1.097 1.804; C -1.425 0.814 2.097; C -2.197 1.481 3.194; N -1.888 -0.118 1.313; C -3.243 -0.662 1.280; C -3.240 -1.811 0.279; C -4.246 0.379 0.775; C -3.664 -1.252 2.629; H 2.523 1.073 2.209; H 2.209 2.146 0.852; H 2.710 2.822 2.408; H -0.243 2.435 4.388; H 1.461 2.827 4.281; H 0.951 1.139 4.266; H 0.801 4.344 2.253; H -0.860 3.759 2.199; H 0.181 3.558 0.792; H -1.949 2.535 3.271; H -1.960 1.009 4.149; H -3.264 1.394 3.029; H -4.234 -2.259 0.219; H -2.957 -1.454 -0.709; H -2.526 -2.578 0.580; H -3.908 0.772 -0.186; H -4.368 1.222 1.455; H -5.227 -0.080 0.636; H -3.798 -0.505 3.409; H -2.913 -1.967 2.969; H -4.612 -1.783 2.518"}}, {"species": "H2", "name": "hydrogen", "formula": "H2", "smiles": "[H][H]", "spin": "singlet"}, {"species": "MoO2H(tBu-amd)", "name": "(N,N'-di-tert-butylacetamidinato)hydridodioxomolybdenum", "formula": "C10H22MoN2O2", "spin": "singlet", "starts_relaxed": {"by the learned potential": 32, "by DFT, until clearly higher": 1}, "in_PBE0-D3(BJ)": {"bonds_to_the_centre": [{"ligand": "O", "count": 2, "distances_Å": {"Mo–O": 1.683}, "bond_order": 1.77, "relaxed_force_constant_N_per_m": 803, "ligand's_intrinsic_charge_e": -0.57}, {"ligand": "H", "count": 1, "distances_Å": {"Mo–H": 1.695}, "bond_order": 0.76, "relaxed_force_constant_N_per_m": 214, "ligand's_intrinsic_charge_e": -0.2}, {"ligand": "tBu-amd", "count": 1, "binds": "by 2 of its 2 possible donor atoms", "distances_Å": {"Mo–N": [2.079, 2.167]}, "sum_of_those_bonds'_orders": 1.04, "ligand's_intrinsic_charge_e": -0.17}], "angles_degrees": {"H–Mo–N": [74, 134], "H–Mo–O": [95, 100], "N–Mo–N": [61], "N–Mo–O": [102, 111, 123, 124], "O–Mo–O": [113]}, "centre's_charge_e": {"intrinsic": 1.53, "Bader": 2.42}, "dipole_moment_D": 6.86, "highest_filled_level_eV": -6.88, "orbital_gap_eV": 5.5, "zero_point_energy_kJ_per_mol": 827.7, "entropy_at_298_K_J_per_mol_K": 574, "strongest_harmonic_infrared_bands_[cm⁻¹,km/mol]": [[990, 208], [1035, 134], [1236, 166], [1535, 219], [1570, 186]], "atoms_Å": "Mo 0.000 0.000 0.000; O 0.992 -0.832 1.075; O 0.705 1.410 -0.607; H -1.031 0.790 1.089; C 0.630 -0.096 -3.787; C 0.605 -1.309 -2.859; C 1.995 -1.481 -2.251; C 0.257 -2.594 -3.608; N -0.311 -1.112 -1.729; C -1.637 -0.965 -1.714; C -2.525 -1.084 -2.910; N -2.008 -0.653 -0.486; C -3.359 -0.426 0.036; C -4.361 -1.453 -0.498; C -3.818 0.995 -0.276; C -3.295 -0.620 1.549; H 0.849 0.807 -3.215; H 1.411 -0.222 -4.540; H -0.312 0.053 -4.315; H 2.719 -1.696 -3.038; H 2.004 -2.302 -1.533; H 2.317 -0.572 -1.740; H 1.023 -2.796 -4.358; H 0.227 -3.436 -2.915; H -0.701 -2.541 -4.125; H -3.328 -0.354 -2.863; H -2.970 -2.080 -2.944; H -1.966 -0.930 -3.825; H -5.269 -1.407 0.105; H -3.956 -2.464 -0.415; H -4.654 -1.276 -1.531; H -4.802 1.184 0.159; H -3.887 1.169 -1.352; H -3.114 1.717 0.140; H -2.608 0.086 2.011; H -2.958 -1.630 1.790; H -4.285 -0.471 1.983"}}, {"species": "HtBu-amd", "name": "N,N'-di-tert-butylacetamidine", "formula": "C10H22N2", "smiles": "CC(=NC(C)(C)C)NC(C)(C)C", "spin": "singlet"}], "run_times": ["search over shapes, conformers and spins, with the learned potential OrbMol-v2, 4 runs (2 to 69 atoms): 10 to 1,258 s each on 4 vCPUs (AMD EPYC).", "PBE0-D3(BJ) relaxations and vibrations, in the DFT code (69 atoms): 118 s on one H200.", "single points in four functionals, with PBE0's charges and bond orders, in the DFT code, 2 runs (69 to 71 atoms): 58 to 60 s each on one H200.", "PBE0-D3(BJ) relaxations and vibrations, in the DFT code (2 atoms): 3 s on 4 vCPUs (AMD EPYC).", "single points in four functionals, with PBE0's charges and bond orders, in the DFT code (2 atoms): 10 s on 4 vCPUs (AMD EPYC).", "PBE0-D3(BJ) relaxations and vibrations, in the DFT code, 2 runs (34 to 37 atoms): 141 to 579 s each on 16 vCPUs (AMD EPYC).", "single points in four functionals, with PBE0's charges and bond orders, in the DFT code, 2 runs (34 to 37 atoms): 140 to 318 s each on 16 vCPUs (AMD EPYC).", "PBE0 single points without and with spin–orbit coupling, in the DFT code, 2 runs (69 to 71 atoms): 72 to 87 s each on 32 vCPUs (AMD EPYC, Intel Xeon).", "PBE0 single points without and with spin–orbit coupling, in the DFT code (2 atoms): 3 s on 4 vCPUs (AMD EPYC).", "PBE0 single points without and with spin–orbit coupling, in the DFT code (37 atoms): 47 s on 16 vCPUs (AMD EPYC).", "PBE0 single points without and with spin–orbit coupling, in the DFT code (34 atoms): 24 s on 8 vCPUs (AMD EPYC).", "search for the saddle point, with the learned potential OrbMol-v2 (71 atoms): 6,886 s on 4 vCPUs (AMD EPYC).", "PBE0-D3(BJ) saddle search and vibrations, in the DFT code (71 atoms): 70 s on one H200."]}